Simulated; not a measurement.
{"formula": "AuSe", "space_group": "C2/m", "property": "one free layer's structure and bands, and the energy to peel it off the crystal", "method": {"name": "r²SCAN+rVV10, with HSE06 for the gap that is marked so", "program": "dft", "known_error": "In our tests its exfoliation energies lay within the wide scatter of measurements for three crystals and 35% under the one measurement for a fourth, the gaps of 11 monolayers were on average a fifth narrower than tunnelling spectra give on a substrate (which itself narrows them), and the ionisation energies of three dichalcogenides were within 0.15 eV of the usual values on a substrate, so that with the narrow gaps their affinities came out 0.4 to 0.6 eV too large, while wide-gap BN's ionisation energy was 1.5 eV too small. Those tests were all without HSE06."}, "notes": ["Energies are for each Å² that the layer has in the crystal.", "X lies along the layer's a, and Y along its b.", "Here k is in the reciprocal vectors of the layer's cell.", "The layer's other figures leave out spin–orbit coupling.", "The layer was relaxed with about 14 Å of vacuum between its images, keeping its symmetry, and wasn't tested for distortions or unstable vibrations. Its cell is converged to about 0.3% by its stress, with any steps made between relaxations in fixed cells.", "The space group and the ground state are the bulk crystal's, as are the sizes of the errors in the later notes, though their warnings about the method hold for the layer too."], "caution": "Some of these results are doubtful; see the notes after them.", "values": {"exfoliation_energy_meV_per_Å2": 26.4, "exfoliation_energy_meV_per_atom": 154, "layer_band_gap_eV": 1.37, "layer_gap_is_direct": false, "layer_least_direct_gap_eV": 1.83, "layer_valence_top_at": "Y", "layer_conduction_bottom_at": "a point near k = (0.27, 0.01)", "layer_band_gap_hse06_eV": 1.83, "layer_band_gap_with_spin_orbit_eV": 1.19, "layer_ionisation_energy_eV": 5.98, "layer_electron_affinity_eV": 4.61, "layer_magnetic_order": "none", "layer_thickness_between_outermost_nuclei_Å": 2.76, "layer_strain_when_freed_percent": {"least": -6.8, "greatest": -1.1}, "layer_spacing_in_the_crystal_Å": 4.01, "shortest_contact_between_layers_Å": 3.42}, "structure": {"free_layer": {"layer_group_in_its_standard_setting": "p2/m11", "cell": {"a": 3.643, "b": 5.914, "gamma": 90.0}, "columns": ["element", "x", "y", "height_Å"], "atoms": [["Au", 0.0, 0.0, 0.0], ["Au", 0.5, 0.5, 0.0], ["Se", 0.0, 0.6662, -1.382], ["Se", 0.0, 0.3338, 1.382]], "relaxed_in": "r²SCAN+rVV10"}, "bulk_crystal": {"cell": {"a": 8.333, "b": 3.685, "c": 6.344, "beta": 105.82}, "sites": [["Au", "2a", 0, 0, 0], ["Au", "2d", 0, 0.5, 0.5], ["Se", "4i", 0.1594, 0, 0.7312]], "relaxed_in": "r²SCAN+rVV10", "starting_structure": "a measured one from the Crystallography Open Database"}}, "ground_state": {"method": "r²SCAN+rVV10", "program": "dft", "energy_above_hull_meV_per_atom": 0, "magnetic_order": "none"}, "notes_on_the_results": {"notes": ["Where the edges lie is less sure than the gap, since other valleys may come close.", "In HSE06, by the DFT code, at the same positions and without spin–orbit coupling, the layer's gap is 1.83 eV, indirect by 0.50 eV. The crystal's gap in HSE06 is 0.14 eV.", "In the DFT code's r²SCAN+rVV10, the layer's gap is 1.19 eV with spin–orbit coupling and 1.37 eV without.", "The shortest contact between the crystal's layers is Au–Se, which may be partly a chemical bond, unlike those in the van der Waals crystals of our tests.", "The remaining notes are on the crystal's structure and ground state.", "The ground state's bands, in r²SCAN+rVV10, touch or overlap only slightly, and that functional can close a real gap."]}, "run_times": {"this_property": ["r²SCAN+rVV10 single point, 3 runs (4 atoms, 2,295 k-points): 12 to 35 s each on 16 vCPUs, summing to 81 s.", "r²SCAN+rVV10 single point, 3 runs (4 atoms): from 8 s (18 k-points) to 37 s (135 k-points, cell with vacuum) on 4 vCPUs (AMD EPYC), summing to 54 s.", "r²SCAN+rVV10 relaxation in a fixed cell, 7 runs (4 atoms, 135 k-points, cell with vacuum): from 14 s to 36 s (both of those: 4 steps) on 16 vCPUs, summing to 2.5 min.", "r²SCAN+rVV10 single point with band energies, 4 runs (4 atoms, cell with vacuum): from 9 s (24 k-points, bands at 40 k-points) to 26 s (28 k-points, bands at 67 k-points) on 4 vCPUs, summing to 69 s.", "HSE06 single point with band energies (4 atoms, 70 k-points, bands at 5 k-points): 62 s on 32 vCPUs (AMD EPYC).", "HSE06 single point with band energies (4 atoms, 192 k-points, bands at 5 k-points): 85 s on 16 vCPUs (AMD EPYC).", "r²SCAN+rVV10+SOC single point with band energies, 2 runs (4 atoms, 18 k-points): 33 s (bands at 15 k-points) and 2.1 min (with a search for the band edges) on 16 vCPUs (AMD EPYC).", "Together these used 2.8 vCPU-hours."]}}